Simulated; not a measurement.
{"formula": "Ni3RhS6", "space_group": "R3", "property": "Bader charges", "method": {"name": "r²SCAN, with Bader's analysis of the density", "program": "our DFT code", "known_error": "In our tests on over 100 crystals, our DFT code's and VASP's mean charges of an element differed by 0.01 e in the median, and by about 0.3 e at most, in perchlorates, where our DFT code's match a calculation with all the electrons."}, "notes": ["A Bader charge is not an oxidation state: in a salt it's usually smaller, and in an alloy it also counts how the atoms share the space.", "Our own script averages the atoms' charges, and gives any maximum of the density on a bond between two like atoms of a non-metal or metalloid to those atoms.", "Electrons between the atoms, as in an electride, count as an atom's unless the density has a maximum there.", "The remaining notes are on the crystal's structure and ground state.", "Without a U, r²SCAN can turn an insulating sulfide or selenide with moments into a metal, as r²SCAN did GaV₄S₈ in our tests, though most such metals had no gap in HSE06 either.", "r²SCAN can give a metal moments that are too large, or that the real one lacks, and can choose the wrong order."], "caution": "The crystal's structure or ground state is in some doubt; see the notes after the results.", "values": {"mean_charges_e": {"Ni": 0.78, "Rh": 0.62, "S": -0.49}, "mean_basin_volumes_Å3": {"Ni": 9.7, "Rh": 13.8, "S": 18.5}}, "structure": {"cell": {"a": 5.859, "c": 15.548}, "sites": [["Ni", "3a", 0, 0, 0], ["Ni", "3a", 0, 0, 0.198], ["Ni", "3a", 0, 0, 0.5], ["Rh", "3a", 0, 0, 0.6977], ["S", "9b", 0.0043, 0.6962, 0.5972], ["S", "9b", 0.0062, 0.3049, 0.0992]], "relaxed_in": "r²SCAN", "starting_structure": "a calculated one from the Alexandria database"}, "ground_state": {"method": "r²SCAN", "program": "our DFT code", "energy_above_hull_meV_per_atom": 76, "magnetic_order": "ferromagnetic", "kind_of_order_is_decided_in_this_method": false}, "notes_on_the_results": {"notes": ["The remaining notes are on the crystal's structure and ground state.", "The magnetic order is undecided, since the lowest states are too close to rank with confidence.", "The Ni ions lie on a symmetry axis and, by a rough count from the net moment, may have their d level partly filled. Uniform strains that split it led to no clearly lower state, but no run started from a Jahn–Teller distortion that alternates from ion to ion. So r²SCAN could have missed a gap that needs such a distortion, or an order of the orbitals or charges."]}, "run_times": {"this_property": ["Our DFT code, r²SCAN single point with Bader charges (10 atoms, 784 k-points, spin-polarised): 2.4 min on 16 vCPUs (AMD EPYC)."]}}